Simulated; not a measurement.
{"formula": "AlSb", "crystal": "AlSb", "space_group": "F-43m", "property": "how much a point defect lowers the lattice thermal conductivity", "of": {"defect": "Ge on Sb's site", "site": "4c (0.25, 0.25, 0.25)", "charge": -1, "unpaired_electrons": 0, "guest's_distance_from_that_site_in_r²SCAN_Å": 0.0, "masses_amu": {"Ge": 72.6, "Sb": 121.8}, "1e20_per_cm3_as_percent_of_the_atoms": 0.3}, "series": ["Defects on Sb's site in AlSb, at a charge of −1, as scatterers of heat", "Ge on Sb's site in AlSb, at each charge, as a scatterer of heat", "Ge on Sb's site in different crystals, at a charge of −1, as a scatterer of heat"], "method": {"programs": "VASP 6.6.1 for the forces, phono3py 4.13 for three-phonon scattering and the Boltzmann equation, FourPhonon 1.3 for four-phonon scattering, and our own scripts for the sum over the three lowest branches, isotope scattering (by Tamura's formula), relaxations, force constants and T-matrix", "steps": ["The defect's spin and starting structure were taken from a separate search of ours in VASP, among several structures. By that search's energies in r²SCAN+rVV10, set against HSE06's band edges, this is its stable charge for Fermi levels from 0.06 to 1.76 eV above the valence-band top, in a gap of 1.76 eV.", "It was relaxed in r²SCAN in supercells of 64 and 216 sites, and from r²SCAN's structure in HSE06 and in PBEsol in 64, each at that method's own lattice constants, in a uniform background charge. Since one k-point can distort a defect in the small supercell, r²SCAN relaxed it there with 4 symmetric ones, and the force that one alone then leaves was taken out of the other two methods' relaxations. Its distances and stretching constants are given for the large supercell in r²SCAN, and for the small one in the other two.", "In each of those, force constants were calculated for the guest and its first neighbours, and for any far-moved or spin-bearing atoms and their neighbours, by moves of ±0.02 Å, with symmetry used for equivalent atoms. In r²SCAN's small supercell that was done for the nearest 17 atoms, out to about the second neighbours, and every method takes the outer ones' part from there. HSE06 and PBEsol take the change from the small supercell to the large one from r²SCAN. Further out, to about 12 Å, the change in the force constants comes from the defect's strain and the pure crystal's third-order constants.", "Each phonon's rate of scattering is the T-matrix's, which holds to all orders for one defect in an endless crystal (after Mingo and others, 2010). It's averaged over the defect's orientations, multiplied by the concentration, and added to the phonon's other rates. A rate that is given for a frequency is a weighted mean over the phonons within about 12% of it, each scaled to it as the fourth power (or within about 20% and as the square, for the pure crystal's). So near a sharp resonance it can be far from the rate at that very frequency. Mass and bonds interfere, so their separate parts don't add up to the whole. A resonance here is a frequency at which one scattering channel's phase shift rises through an odd multiple of π/2, where that channel scatters as strongly as it can. It may be sharp or very broad, and is counted only if the shift goes on by at least 0.1π before it falls back. The shifts are found with the crystal's spectrum smoothed over about 0.2% of its highest frequency, so a resonance that needs a sharper feature of that spectrum, such as a flat band's edge, isn't counted. In 200 tests on coarser grids of frequencies and wavevectors, 96% gave the same result within 3%. In the others the lowest resonance moved by up to 60%, or was found on only one grid.", "The pure crystal was relaxed in each method, at 0 K and with no thermal expansion. HSE06's was relaxed in r²SCAN with the hybrid's change in the forces and stress added, as found in a supercell of 64 atoms.", "Its harmonic force constants come from moving each atom by ±0.02 Å, in r²SCAN in a supercell of 216 atoms. HSE06's and PBEsol's are those, plus the method's own difference from r²SCAN in 64 atoms. Each supercell has one k-point, away from Γ, and a cutoff of 420 eV. The dipoles' long-range part has VASP's Born charges in PBEsol, and the electronic permittivity in r²SCAN from our DFT code. It's multiplied by 1.05 in HSE06 and 0.91 in PBEsol, as fitted to their distant force constants.", "Its third- and fourth-order constants were fitted to the forces in small, randomly shaken supercells, in r²SCAN and in PBEsol. HSE06 has no fit of its own. It takes r²SCAN's, with the third order multiplied by 1.04, the ratio of the two methods' cubic forces in one shaken supercell.", "The conductivity is the lattice's alone, with three-phonon, four-phonon and natural isotope scattering, and is a mean over directions unless one is named. Relaxation times were summed over a mesh of 29,791 wavevectors, except in the three lowest branches, which our own script summed over 6,000 distinct ones that crowd towards Γ. There the three- and four-phonon rates are interpolated, with the three-phonon ones near Γ calculated on meshes two and four times as fine. For longer waves than were calculated, both are taken to fall as the square of the frequency. What the full solution of the Boltzmann equation adds to the relaxation times' result was taken from a mesh of 9,261 wavevectors, and the tunnelling between branches was added."], "known_error": "This method missed our pass mark against measurements at 300 K. For 11 impurities that give few free carriers, r²SCAN's added thermal resistivity is typically off by a factor of 1.6, either way, where the mark was 1.5. The worst three are off by 2.5 to 3, and the conductivity itself typically by 22%. Of 21 pairs of their samples that differ clearly, 15 are in the right order. A twelfth impurity gave no result. It's much worse for dopants that give free carriers. For five in Si, 3C-SiC and GaN, the measured added resistivity is typically four times r²SCAN's, and can be far more, probably because the carriers' own scattering is left out. So these values aren't those of a crystal with that many free carriers. The change in the force constants is cut off beyond the nearest atoms, in every method alike. Against r²SCAN's own forces for a frozen sound wave, on ten dopants, that put the bonds' part of the scattering off by about 10% in the middle of the acoustic band, and by a typical factor of 1.5 (2.7 at worst) at the lowest frequencies tested, either way. Against published calculations of 12 defects, r²SCAN's added resistivity is within 40% for nine. For three shallow dopants it's about two to four times smaller than theirs, which we haven't explained."}, "results": {"r²SCAN": {"mean_conductivity_at_300_K_without_free_carriers_W_per_m_K": {"pure": 62.6, "1e17 per cm³": 62.5, "1e18 per cm³": 62.1, "1e19 per cm³": 58.0, "1e20 per cm³": 41.6, "1e21 per cm³": 19.3}, "defects_per_cm3_that_lower_it_by": {"a tenth": 1.5e+19, "half": 2.7e+20}, "with_1e20_defects_per_cm3": {"fall_at_300_K_percent": 33, "added_thermal_resistivity_at_300_K_m_K_per_kW": 8.0, "conductivity_at_300_K_with_part_of_the_scattering_W_per_m_K": {"the change of mass alone": 42.4, "the change of the bonds alone": 55.4}, "other_conductivities_W_per_m_K": {"at 200 K": {"pure": 104, "with_defects": 60.6}, "at 400 K": {"pure": 42.9, "with_defects": 31.4}, "at 600 K": {"pure": 25.1, "with_defects": 20.5}, "with boundaries that limit free paths to 20 nm, at 300 K": {"pure": 6.33, "with_defects": 5.44}, "with boundaries that limit free paths to 100 nm, at 300 K": {"pure": 17.9, "with_defects": 13.5}, "with boundaries that limit free paths to 1000 nm, at 300 K": {"pure": 42.6, "with_defects": 27.7}}, "below_which_half_of_the_heat_is_carried_by_relaxation_times_at_300_K": {"frequency_THz": {"pure": 1.9}, "free_path_nm": {"pure": 350}}, "mean_scattering_rates_of_phonons_at_300_K_per_ns": {"0.5 THz": {"by_the_defects": 0.012, "by_their_mass_alone": 0.011, "by_their_bonds_alone": 0.0012, "in_the_pure_crystal": 1.5}, "1 THz": {"by_the_defects": 0.24, "by_their_mass_alone": 0.2, "by_their_bonds_alone": 0.031, "in_the_pure_crystal": 2.8}, "1.5 THz": {"by_the_defects": 1.9, "by_their_mass_alone": 1.6, "by_their_bonds_alone": 0.55, "in_the_pure_crystal": 8.6}, "2 THz": {"by_the_defects": 8.6, "by_their_mass_alone": 7.8, "by_their_bonds_alone": 3.2, "in_the_pure_crystal": 19}, "3 THz": {"by_the_defects": 24, "by_their_mass_alone": 36, "by_their_bonds_alone": 3.2, "in_the_pure_crystal": 14}}}, "lowest_resonance": "none up to 3.7 THz, below which over 90% of the pure crystal's heat is carried", "the_guest's_neighbours": [{"to": "4 Al", "distance_Å": 2.47, "stretching_constant_eV_per_Å2": 6.0}], "Sb's_neighbours_in_the_pure_crystal": [{"to": "4 Al", "distance_Å": 2.68, "stretching_constant_eV_per_Å2": 5.0}], "principal_stiffnesses_against_moving_that_atom_alone_eV_per_Å2": {"Ge": [10.0, 10.0, 10.0], "Sb in the pure crystal": [9.1, 9.1, 9.1]}}, "PBEsol": {"mean_conductivity_at_300_K_without_free_carriers_W_per_m_K": {"pure": 40.7, "1e17 per cm³": 40.7, "1e18 per cm³": 40.6, "1e19 per cm³": 39.4, "1e20 per cm³": 32.7, "1e21 per cm³": 17.1}, "defects_per_cm3_that_lower_it_by": {"a tenth": 3.9e+19, "half": 6.3e+20}, "with_1e20_defects_per_cm3": {"fall_at_300_K_percent": 20, "added_thermal_resistivity_at_300_K_m_K_per_kW": 6.0, "conductivity_at_300_K_with_part_of_the_scattering_W_per_m_K": {"the change of mass alone": 33.2, "the change of the bonds alone": 38.2}, "other_conductivities_W_per_m_K": {"at 200 K": {"pure": 68.7, "with_defects": 50.2}, "at 400 K": {"pure": 28.0, "with_defects": 23.8}, "at 600 K": {"pure": 16.6, "with_defects": 15.0}, "with boundaries that limit free paths to 20 nm, at 300 K": {"pure": 5.02, "with_defects": 4.5}, "with boundaries that limit free paths to 100 nm, at 300 K": {"pure": 12.2, "with_defects": 10.2}, "with boundaries that limit free paths to 1000 nm, at 300 K": {"pure": 25.9, "with_defects": 20.5}}, "below_which_half_of_the_heat_is_carried_by_relaxation_times_at_300_K": {"frequency_THz": {"pure": 1.3}, "free_path_nm": {"pure": 400}}, "mean_scattering_rates_of_phonons_at_300_K_per_ns": {"0.5 THz": {"by_the_defects": 0.016, "by_their_mass_alone": 0.013, "by_their_bonds_alone": 0.002, "in_the_pure_crystal": 1.7}, "1 THz": {"by_the_defects": 0.34, "by_their_mass_alone": 0.26, "by_their_bonds_alone": 0.047, "in_the_pure_crystal": 3.1}, "1.5 THz": {"by_the_defects": 3.0, "by_their_mass_alone": 2.9, "by_their_bonds_alone": 1.5, "in_the_pure_crystal": 17}, "2 THz": {"by_the_defects": 12, "by_their_mass_alone": 15, "by_their_bonds_alone": 5.5, "in_the_pure_crystal": 35}, "3 THz": {"by_the_defects": 15, "by_their_mass_alone": 31, "by_their_bonds_alone": 2.1, "in_the_pure_crystal": 35}}}, "lowest_resonance": "none up to 3.3 THz, below which over 90% of the pure crystal's heat is carried", "the_guest's_neighbours": [{"to": "4 Al", "distance_Å": 2.48, "stretching_constant_eV_per_Å2": 5.9}], "Sb's_neighbours_in_the_pure_crystal": [{"to": "4 Al", "distance_Å": 2.67, "stretching_constant_eV_per_Å2": 5.0}], "principal_stiffnesses_against_moving_that_atom_alone_eV_per_Å2": {"Ge": [9.5, 9.5, 9.5], "Sb in the pure crystal": [8.7, 8.7, 8.7]}}}, "structure": {"host": {"cell_in_Å": {"r²SCAN": {"a": 6.184}, "PBEsol": {"a": 6.169}}, "sites_in_r²SCAN": [["Al", "4a", 0.0, 0.0, 0.0], ["Sb", "4c", 0.25, 0.25, 0.25]], "starting_structure": "a measured one from the Crystallography Open Database"}, "the_guest's_place_in_r²SCAN_as_fractions_of_the_cell": [0.25, 0.25, 0.25], "nearby_atoms_in_r²SCAN_in_Å_from_the_guest_with_x_along_a_and_y_in_the_plane_of_a_and_b": [["Ge", 0.0, 0.0, 0.0], ["Al", -1.43, -1.43, -1.43], ["Al", 1.43, -1.43, 1.43], ["Al", -1.43, 1.43, 1.43], ["Al", 1.43, 1.43, -1.43], ["Sb", 3.06, 3.06, -0.02], ["Sb", -3.06, -3.06, -0.02], ["Sb", -3.06, -0.02, -3.06], ["Sb", 0.02, 3.06, -3.06], ["Sb", 3.06, -0.02, 3.06], ["Sb", 0.02, -3.06, 3.06], ["Sb", 3.06, -3.06, 0.02], ["Sb", -0.02, -3.06, -3.06], ["Sb", 3.06, 0.02, -3.06], ["Sb", -3.06, 3.06, 0.02], ["Sb", -3.06, 0.02, 3.06], ["Sb", -0.02, 3.06, 3.06]]}, "notes": {"on all the methods": ["These values are for this defect alone, spread at random, with no clusters or precipitates. The higher concentrations may be far more than the crystal can dissolve.", "A charged defect comes with free carriers or with other defects that balance its charge, and their own scattering is left out, as is any heat that carriers conduct. For a shallow dopant, the free carriers can scatter more than the dopant does.", "The charge's pull on the ions is included only within the supercell. In 16 tests in r²SCAN, carrying it on to 11 Å by Coulomb's law typically raised the added resistivity by about 10% (from −4 to +21%), so it's probably a little low here, unless other charges screen that pull. The rates at the lowest frequencies typically rose by half, and at most nearly threefold, while some others fell. In 56 more tests it moved the lowest resonance by over 10% in about a tenth, and at most by a factor of two.", "Spin–orbit coupling is left out.", "In r²SCAN, the added resistivity at 1e20 per cm³ changes by 0.64% without the finest mesh of wavevectors, by relaxation times, and by 0.44% if the second neighbours' own force constants come from the strain alone.", "The pure crystal's own force constants and scattering rates were calculated once beforehand, in 218 core-hours, which the runs below leave out.", "VASP prints its BRMIX warning once in a charged cell's first, rough run, since that starts from neutral atoms' density. That one is harmless."], "on r²SCAN": ["Left free, it lost some of the symmetry of r²SCAN's structure in the small supercell, but gained only 3 meV by that. The single k-point lacks that symmetry too and is the likely cause, so it was relaxed again with the symmetry held, and that is the structure used."], "on PBEsol": ["Left free, it lost some of the symmetry of r²SCAN's structure in the small supercell, but gained only 2 meV by that. The single k-point lacks that symmetry too and is the likely cause, so it was relaxed again with the symmetry held, and that is the structure used."]}, "run_times": ["r²SCAN relaxation in VASP, 7 runs (64 to 216 atoms): 725 to 1,864 s each on 32 vCPUs (AMD EPYC, Intel Xeon).", "r²SCAN relaxation in VASP (64 atoms): 69 s on 16 vCPUs (AMD EPYC).", "r²SCAN force constants in VASP (64 atoms): 686 s on 16 vCPUs (AMD EPYC).", "the change in the force constants, and the supercell's stability, 4 runs: 1 to 4 s each on 4 vCPUs (AMD EPYC, Intel Xeon).", "r²SCAN force constants in VASP, 2 runs (216 atoms): 1,380 to 1,382 s each on 32 vCPUs (AMD EPYC).", "the T-matrix, and the Boltzmann equation in phono3py, 3 runs: 288 to 476 s each on 16 vCPUs (AMD EPYC, Intel Xeon).", "the scattering's phase shifts, for any resonances, 3 runs: 94 to 100 s each on 16 vCPUs (AMD EPYC).", "HSE06 relaxation in VASP (64 atoms): 1,191 s on 16 vCPUs (AMD EPYC).", "HSE06 force constants in VASP (64 atoms): 1,281 s on 16 vCPUs (AMD EPYC).", "PBEsol relaxation in VASP, 2 runs (64 atoms): 80 to 281 s each on 16 vCPUs (AMD EPYC).", "PBEsol force constants in VASP (64 atoms): 211 s on 16 vCPUs (Intel Xeon)."]}